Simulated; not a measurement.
{"formula": "C22H14", "space_group": "P2_1", "property": "point defect", "of": {"defect": "Al on C's site", "site": ["C", "2a", 0.4451, 0.6184, 0.8509]}, "method": {"name": "r²SCAN+rVV10 supercell at one k-point, searched from several starting structures in PBEsol, corrected for its size, and set against HSE06's band edges", "program": "VASP 6.6.1, with our DFT code for the band edges and the permittivity, and pydefect 0.10.1 for the correction", "known_error": "Twenty-four acceptors' levels were 0.26 eV from measured ones on average, and mostly too deep; formation energies were 0.5 eV off for Schottky and Frenkel pairs, nearly all in halides, and a like calculation of neutral oxygen vacancies was 0.8 eV off."}, "notes": ["The remaining notes are on the crystal's structure and ground state.", "In a crystal of molecules, the gap in r²SCAN+rVV10 was typically 35 to 45% narrower than by G₀W₀ in our tests."], "caution": "Some of these results are doubtful; see the notes after them.", "structure": {"cell": {"a": 8.33, "b": 5.948, "c": 13.329, "beta": 89.36}, "sites": [["C", "2a", -0.0002, 0.0104, 0.1569], ["C", "2a", 0.0381, 1.0091, 0.2573], ["C", "2a", 0.0534, 0.8377, 0.0931], ["C", "2a", 0.1269, 1, 0.4712], ["C", "2a", 0.1291, 0.8336, 0.2991], ["C", "2a", 0.1419, 0.6631, 0.1317], ["C", "2a", 0.1702, 0.9957, 0.5698], ["C", "2a", 0.1718, 0.8265, 0.4039], ["C", "2a", 0.1796, 0.656, 0.2345], ["C", "2a", 0.2604, 0.6423, 0.4414], ["C", "2a", 0.2614, 0.817, 0.6099], ["C", "2a", 0.2682, 0.4741, 0.275], ["C", "2a", 0.2682, 0.9846, 0.783], ["C", "2a", 0.3064, 0.467, 0.374], ["C", "2a", 0.3051, 0.6372, 0.5454], ["C", "2a", 0.3082, 0.8129, 0.7141], ["C", "2a", 0.3156, 0.9729, 0.8818], ["C", "2a", 0.3959, 0.4555, 0.585], ["C", "2a", 0.3982, 0.6267, 0.7498], ["C", "2a", 0.4047, 0.7885, 0.9163], ["C", "2a", 0.4408, 0.4507, 0.6827], ["C", "2a", 0.4451, 0.6184, 0.8509], ["H", "2a", -0.0033, 0.1464, 0.3039], ["H", "2a", 0.025, 0.8423, 0.014], ["H", "2a", 0.0728, 0.6465, 0.8721], ["H", "2a", 0.0577, 0.1419, 0.4449], ["H", "2a", 0.1334, 0.1338, 0.6176], ["H", "2a", 0.1845, 0.5275, 0.0838], ["H", "2a", 0.199, 0.129, 0.7595], ["H", "2a", 0.2818, 0.1067, 0.9332], ["H", "2a", 0.3059, 0.3397, 0.2252], ["H", "2a", 0.3739, 0.3242, 0.4008], ["H", "2a", 0.4307, 0.3171, 0.5371], ["H", "2a", 0.4403, 0.7789, 0.9942], ["H", "2a", 0.4847, 0.975, 0.1249], ["H", "2a", 0.4904, 0.8101, 0.2889]], "relaxed_in": "r²SCAN+rVV10", "starting_structure": "a measured one from the Crystallography Open Database"}, "values": {"host_band_gap_eV": 2.96, "stable_charges": [1, 0, -1], "transition_levels": [{"charges": "+1/0", "above_valence_band_eV": 0.03, "below_conduction_band_eV": 2.94}, {"charges": "0/-1", "above_valence_band_eV": 1.96, "below_conduction_band_eV": 1.01}], "formation_energy_with_fermi_level_at_valence_band_top_eV": {"+1": 3.11, "0": 3.14, "-1": 5.09}, "formation_energy_with_fermi_level_in_mid_gap_eV": 3.14, "growth_for_these_energies": {"chemical_potentials_from_elements_at_0_K_eV": {"Al": -0.39, "C": 0.0}, "in_equilibrium_with": ["the phases into which the crystal would decompose, in its place", "elemental C", "solid CH₄ from the Materials Project", "solid Al₄C₃ from the Materials Project"]}, "unpaired_electrons": {"+1": 0, "0": 1, "-1": 0}, "capture_of_a_carrier": {"charge_before": -1, "captures": "hole", "zero_phonon_line_eV": 1.96, "relaxation_energy_eV": 0.12, "mean_phonon_energy_meV": 104, "huang_rhys_factor": null, "classical_barrier_to_nonradiative_capture_eV": 7.35, "emission_peak_if_radiative_eV": 1.84, "emission_width_at_300_K_eV": 0.26}}, "ground_state": {"method": "r²SCAN+rVV10", "program": "our DFT code", "energy_above_hull_meV_per_atom": 135, "magnetic_order": "none"}, "notes_on_the_results": {"notes": ["Charges from +1 to −1 were calculated, in a supercell of 144 atoms whose images lie 10.2 Å apart. There, at one mean-value k-point, away from Γ, VASP relaxed 13 defect structures with PBEsol, and then, with r²SCAN+rVV10, the best at each charge that the defect held. A relaxation stops, often at its first step in the second functional, once it is predicted to gain under 4 meV more in the first or 8 meV in the second, and that gain is counted. One that runs out of steps may have up to 50 meV left. The size correction (after Kumagai and Oba) uses a static permittivity of 2.8 to 4.9 by axis. Of three sites it is on the one that is lowest at a charge of −1, by 0.18 and 0.53 eV in PBEsol. Its other charges were started only there, and on another site its levels may differ. Of the 22 sites that C has, only three were calculated.", "Aligned by the mean electrostatic potential, HSE06's valence-band top lies 0.22 eV below r²SCAN+rVV10's, and its conduction-band bottom 0.34 eV above r²SCAN+rVV10's, whose gap is 2.41 eV with the supercell's settings. Unless it is said below, a deep level stays put while those edges move, so its depth changes by that edge's shift.", "At a charge of −1, it has 1 H at 1.58 Å and 2 C at 1.88 to 1.91 Å, where C had 1 H at 1.09 Å and 2 C at 1.38 to 1.41 Å, and lies 0.5 Å off the site, and one H atom has moved 1.3 Å away from the defect's site. At a charge of 0, with one unpaired electron and 35% of the atoms' spin on two C, it has 1 H at 1.57 Å and 1 C at 1.91 Å, where C had 1 H at 1.09 Å and 1 C at 1.38 Å, and lies 0.5 Å off the site, and 2 H atoms have moved 1.1 to 1.4 Å away from the defect's site. At a charge of +1, it has 1 H at 1.57 Å, where C had 1 H at 1.09 Å, and lies 0.7 Å off the site, and 2 H atoms have moved 1.1 to 1.5 Å off their sites.", "By these energies the crystal can't form from H₂ at 1000 K and 1 bar (−0.71 eV for H), so, of the growths that its competing phases allow, the one that needs the least of that gas is taken, whether or not it is the best. These energies put the crystal 135 meV per atom above its competing phases of other formulas, so it is taken as level with them, which narrows the chemical potentials' range or fixes them.", "At a charge of −1 the defect can capture a hole from the valence-band top, which frees 1.96 eV. The atoms then move, by 1.3 amu^½ Å in mass-weighted distance, and give 0.12 eV to phonons, so the emission peaks at 1.84 eV. By the forces that set off that motion, the phonons' mean energy is 104 meV, and so the Huang–Rhys factor is 1.1. That makes the band 0.26 eV wide at half its height in the cold, and 0.26 eV at 300 K. The two states' parabolas cross 7.3 eV up, which is the classical barrier to capture without light. Any error in HSE06's gap passes into these energies. Stiff modes rule the phonons' mean energy, and far softer ones the atoms' motion, so that Huang–Rhys factor can't be trusted. In our tests in GaN, this method's emission peaks were 0.15 to 0.9 eV too low.", "No growth is in equilibrium with so unstable a crystal. Its own atoms' chemical potentials are on average 0.14 eV higher than those that are used, and one element's may be many times that, which would shift the formation energies, but not the levels.", "The level (+1/0) lies inside r²SCAN's own valence band, and would leave the gap if it moved with that edge to HSE06's. The level (+1/0) lies so near the valence-band top that the charge +1 may not be stable. Only the nearest neighbours are listed, so longer bonds may be left out. HSE06 often makes so wide a gap too narrow, by a few tenths of an eV or, in the widest, by over 2 eV, so levels may lie further from one edge or both than is given, and one just inside the true gap may be missed. The edges' error also passes into the formation energies of charged states, and of those with a shallow or localised carrier."]}, "run_times": {"this_property": ["Our DFT code, r²SCAN single point, 2 runs (72 atoms): 16 s (18 k-points) and 21 s (60 k-points) on 16 vCPUs.", "Our DFT code, r²SCAN single point with band energies, 4 runs (72 atoms): from 16 s (32 k-points, bands at 4 k-points) to 39 s (18 k-points, bands at 23 k-points) on 16 vCPUs, summing to 1.8 min.", "Our DFT code, HSE06 single point with band energies (72 atoms, 18 k-points, bands at 1 k-point): 5.2 min on 32 vCPUs (Intel Xeon).", "Our DFT code, r²SCAN DFPT Γ-point phonons, permittivity and Born charges with their ground state (72 atoms, 24 k-points, further k-points of its own for the field's response): 4.0 min on 16 vCPUs (AMD EPYC).", "pydefect, finite-size charge corrections, 13 runs: 2 to 4 s each on 4 vCPUs (AMD EPYC), summing to 35 s.", "Its runs, timed or not, include those on the perfect crystal, and any on an element, but not those behind its hull of competing phases."]}}